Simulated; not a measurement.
{"formula": "BaIrPdIn2", "space_group": "P4/nmm", "property": "relaxed structure and formation energy", "method": {"name": "r²SCAN", "program": "dft", "known_error": "On alloys and other crystals with few anions or none in our tests, it missed measured formation enthalpies by 0.05 eV per atom and volumes by 1.5% on average. Its competing phases and elements may have used any of our builds. Put on one zero, their energies agreed within 0.13 meV per atom in nine of ten, but about one magnetic run in fifty ended in another state."}, "notes": ["A learned potential took the relaxation's first steps, and DFT finished it. No distortion of lower symmetry was looked for, except any that an order of spins or orbitals brings, so the crystal may be unstable against one.", "The values with spin–orbit coupling rest on a further run, with no atom moved. All the others leave it out.", "The hull is built from a list of measured and predicted phases of these elements, in the same method. Most of those were relaxed by a learned potential and then loosely by DFT, which in a few left the potential's cell as it was.", "In our tests the cohesive energies of 22 transition metals missed by 0.4 eV per atom on average, and a compound carries its elements' errors in proportion.", "The states at the Fermi level are averaged over about 0.1 eV.", "A label such as In1 counts that element's sites, in the structure's order.", "Our list of phases has no other structure of this formula, so none was compared."], "structure": {"origin_choice": 2, "cell": {"a": 4.76, "c": 10.652}, "sites": [["Ba", "2c", 0.25, 0.25, 0.2428], ["Ir", "2c", 0.25, 0.25, 0.6266], ["Pd", "2a", 0.75, 0.25, 0], ["In", "2b", 0.75, 0.25, 0.5], ["In", "2c", 0.25, 0.25, 0.8784]], "relaxed_in": "r²SCAN", "before_relaxation": {"source": "a calculated one from the Open Quantum Materials Database", "space_group": "P4/nmm", "origin_choice": 2, "cell": {"a": 4.806, "c": 10.735}, "sites": [["Ba", "2c", 0.25, 0.25, 0.2424], ["Ir", "2c", 0.25, 0.25, 0.6256], ["Pd", "2a", 0.75, 0.25, 0], ["In", "2b", 0.75, 0.25, 0.5], ["In", "2c", 0.25, 0.25, 0.8771]]}}, "values": {"formation_energy_eV_per_atom": -0.512, "energy_above_hull_meV_per_atom": 40, "cohesive_energy_eV_per_atom": 4.12, "band_gap_eV": 0.0, "states_at_fermi_level_per_eV_per_atom": 0.57, "unenhanced_sommerfeld_coefficient_mJ_per_K2_per_mol_of_atoms": 1.35, "density_g_per_cm3": 9.16, "volume_Å3_per_atom": 24.13, "magnetic_order": "none", "formation_energy_with_spin_orbit_eV_per_atom": -0.502, "band_gap_with_spin_orbit_eV": 0.0, "states_at_fermi_level_with_spin_orbit_per_eV_per_atom": 0.59, "dimensions_of_bonding": 3, "is_polar": false, "nearest_neighbours_Å": {"Ir–In": 2.68, "Pd–In": 2.71, "Ba–Pd": 3.51}, "neighbours": {"Ba": "4 Pd at 3.51 Å, 8 In (4 at 3.60 and 4 at 3.63 Å) and 4 Ir at 3.64 Å", "Ir": "5 In (1 at 2.68 and 4 at 2.74 Å) and 4 Ba at 3.64 Å", "Pd": "4 In at 2.71 Å, 4 Pd at 3.37 Å and 4 Ba at 3.51 Å", "In1": "4 Ir at 2.74 Å, 4 In at 3.37 Å and 4 Ba at 3.63 Å", "In2": "1 Ir at 2.68 Å, 4 Pd at 2.71 Å and 4 Ba at 3.60 Å"}, "lowest_mixture_of_other_formulas": [{"formula": "BaPd3In2", "space_group": "P6mm", "share_of_atoms": 0.4, "formation_energy_eV_per_atom": -0.707, "structure_is_from": "our own calculations"}, {"formula": "BaIrIn2", "space_group": "Cmcm", "share_of_atoms": 0.267, "formation_energy_eV_per_atom": -0.503, "structure_is_from": "the Materials Project"}, {"formula": "BaIr2In5", "space_group": "Immm", "share_of_atoms": 0.213, "formation_energy_eV_per_atom": -0.428, "structure_is_from": "Alexandria"}, {"formula": "BaIr2", "space_group": "P4_332", "share_of_atoms": 0.12, "formation_energy_eV_per_atom": -0.362, "structure_is_by_analogy": true}], "energy_above_that_mixture_meV_per_atom": 40}, "notes_on_the_results": {"notes": ["The formation energy is relative to bcc Ba, fcc Ir, fcc Pd (ferromagnetic in r²SCAN, unlike the real metal; the moments lower that metal by about 10 meV per Pd atom) and tetragonal In.", "No lower state came from starting with parallel or opposed spins."]}, "run_times": {"relaxation_and_ground_state": ["The learned potential PET-MAD, first guess at the structure, which DFT may not use (10 atoms): 12 s on 4 vCPUs (Intel Xeon).", "r²SCAN single point, 9 runs: from 11 s (10 atoms, 128 k-points, light settings) to 37 s (20 atoms, 64 k-points, spin-polarised, light settings) on 4 vCPUs (AMD EPYC), summing to 3.2 min.", "r²SCAN single point, 2 runs (20 atoms, 64 k-points, spin-polarised, light settings): 19 to 23 s each on 16 vCPUs (AMD EPYC).", "r²SCAN relaxation, 2 runs (10 atoms, 5 steps): 13 s (384 k-points) and 14 s (192 k-points) on 16 vCPUs (AMD EPYC).", "r²SCAN single point with band energies (10 atoms, 192 k-points, bands at 121 k-points): 19 s on 16 vCPUs (Intel Xeon).", "r²SCAN single point with density of states (10 atoms, 72 k-points, 576-point k-mesh for the density of states): 22 s on 4 vCPUs (AMD EPYC).", "r²SCAN+SOC single point with density of states (10 atoms, 72 k-points, 576-point k-mesh for the density of states): 18 s on 16 vCPUs (AMD EPYC).", "Together these used 43 vCPU-minutes."]}}